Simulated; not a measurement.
{"formula": "Zr4RhC2", "space_group": "Cmcm", "property": "electric field gradients and quadrupole couplings", "method": {"name": "r²SCAN", "program": "dft", "known_error": "In our tests on 74 crystals, 83 quadrupole couplings of various elements lay typically 10% from the measured ones, and within 25% four times in five, though small ones can be far off."}, "notes": ["The gradients are for atoms at rest. Vzz is the tensor's principal value of largest size. A coupling is the size of eQVzz/h, for the isotope's tabulated quadrupole moment Q (Stone, IAEA, INDC(NDS)-0833, 2021). A site's number counts its element's sites in the structure's order."], "caution": "Some of these results are doubtful; see the notes after them.", "structure": {"cell": {"a": 3.356, "b": 11.232, "c": 12.048}, "sites": [["Zr", "4a", 0, 0, 0], ["Zr", "4c", 0, 0.4325, 0.25], ["Zr", "8f", 0, 0.269, 0.6083], ["Rh", "4c", 0, 0.1094, 0.25], ["C", "8f", 0, 0.3649, 0.0601]], "relaxed_in": "r²SCAN", "starting_structure": "a calculated one from the Alexandria database"}, "values": {"sites": {"Zr1": {"Vzz_1e21_V_per_m2": 13.6, "asymmetry": 0.05, "Vzz_axis": "at 87° to its shortest bond (to C)", "isotope": "91Zr", "quadrupole_coupling_size_MHz": 57.8, "highest_NQR_line_MHz": 17.3}, "Zr2": {"Vzz_1e21_V_per_m2": -9.98, "asymmetry": 0.15, "Vzz_axis": "along c", "isotope": "91Zr", "quadrupole_coupling_size_MHz": 42.5, "highest_NQR_line_MHz": 12.7}, "Zr3": {"Vzz_1e21_V_per_m2": 3.35, "asymmetry": 0.12, "Vzz_axis": "at 26° to its shortest bond (to C)", "isotope": "91Zr", "quadrupole_coupling_size_MHz": 14.3, "highest_NQR_line_MHz": 4.27}, "Rh": {"Vzz_1e21_V_per_m2": -14.8, "asymmetry": 0.38}, "C": {"Vzz_1e21_V_per_m2": 0.26, "asymmetry": 0.48}}}, "ground_state": {"method": "r²SCAN", "program": "dft", "energy_above_hull_meV_per_atom": 56, "magnetic_order": "none"}, "notes_on_the_results": {"notes": ["At Rh and C, a coarser mesh of k-points may change the gradient by up to a quarter, or by 0.04 × 10²¹ V/m² where it is small."]}, "run_times": {"this_property": ["r²SCAN single point with electric field gradients, 2 runs (14 atoms): 11 s (450 k-points) and 16 s (882 k-points) on 16 vCPUs."]}}